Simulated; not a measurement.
{"series": "A metal's adatom takes a ligand from the terrace and desorbs (the metal and its face: Mo on Mo(110); the element that it takes: F; its other ligands, which are O atoms: 0; the atoms of that element on the cell's terrace: 9)", "what_changes": "the atoms of that element that it already has", "about": "These values are gathered from the members' own records, and the series may have further members that aren't given here. A pair of members is compared in the methods that have both. The methods disagree on it if two put it in opposite orders, each by more than any stated margin, and it's otherwise too close to tell if one is within that margin. Signs are counted likewise. A percentage is null where the mean size is within the margin. Agreement between methods doesn't show that they're right.", "quantities": [{"quantity": "the barrier to the ligand's uptake, from the lowest earlier minimum, in eV", "methods_and_checks": ["Plane-wave PAW DFT on slabs in the DFT code, with no zero-point terms. A learned potential proposed the structures, r²SCAN+rVV10 converged them, and any other method is a single point on those. This sort of step hasn't been checked against measurements. In a related check of 14 measured bonds of H, O, Cl and I atoms to metals, r²SCAN+rVV10 overbound by a mean 12% (28% in the four with a halogen), where RPBE erred by 5%. RPBE has no dispersion term, so can put a state that dispersion binds, as it does a large adsorbed molecule, far too high. The methods' agreement is therefore also counted without it. Each member's path starts from just one arrangement. So a difference of several tenths of an eV, or as much as a barrier itself, may only reflect the side from which the ligand comes, or a missed path."], "members": [{"member": "3", "note": "Its own record lists a doubt. Its saddle is very loose, or another motion's. It counts from a form of the surface 0.10 eV below the prepared one. At the barrier's saddle another adsorbed F moves most. Its path ends 0.26 eV above the lowest adsorbed product found. The new bond forms over another saddle than the barrier's, which r²SCAN+rVV10 puts at +0.47 eV from the surface before the step.", "r²SCAN+rVV10": 0.48, "rev-vdW-DF2": 0.52, "RPBE": 0.68}, {"member": "4", "note": "Its own record lists a doubt. It counts from a form of the surface 0.20 eV below the prepared one. At the barrier's saddle another adsorbed F moves most. The barrier counts from before a move of 3.2 Å to the path's start, whose own saddle wasn't located. Its path ends 0.22 eV above the lowest adsorbed product found. ", "r²SCAN+rVV10": 0.85, "rev-vdW-DF2": 0.86, "RPBE": 0.92}, {"member": "5", "note": "Its own record lists a doubt. Its saddle is very loose, or another motion's. Its path ends 0.18 eV above the lowest adsorbed product found.", "r²SCAN+rVV10": 1.22, "rev-vdW-DF2": 1.16, "RPBE": 1.42}], "agreement": {"margin": 0.03, "all methods but RPBE": {"on_each_member's_sign": {"agree": 3, "disagree": 0}, "on_each_pair's_order": {"agree": 3, "disagree": 0}}, "all methods": {"on_each_member's_sign": {"agree": 3, "disagree": 0}, "on_each_pair's_order": {"agree": 3, "disagree": 0}}, "rev-vdW-DF2 against r²SCAN+rVV10": {"on_each_member's_sign": {"agree": 3, "disagree": 0}, "on_each_pair's_order": {"agree": 3, "disagree": 0}, "mean_difference": -0.00333, "mean_absolute_difference_as_percent_of_the_mean_size": 4.3, "mean_absolute_difference_in_changes_between_members_as_percent_of_their_mean_size": 13.5}, "RPBE against r²SCAN+rVV10": {"on_each_member's_sign": {"agree": 3, "disagree": 0}, "on_each_pair's_order": {"agree": 3, "disagree": 0}, "mean_difference": 0.157, "mean_absolute_difference_as_percent_of_the_mean_size": 18.4, "mean_absolute_difference_in_changes_between_members_as_percent_of_their_mean_size": 17.6}}}, {"quantity": "the reaction energy of the ligand's uptake, to the lowest adsorbed product found, in eV", "methods_and_checks": ["Plane-wave PAW DFT on slabs in the DFT code, with no zero-point terms. A learned potential proposed the structures, r²SCAN+rVV10 converged them, and any other method is a single point on those. This sort of step hasn't been checked against measurements. In a related check of 14 measured bonds of H, O, Cl and I atoms to metals, r²SCAN+rVV10 overbound by a mean 12% (28% in the four with a halogen), where RPBE erred by 5%. RPBE has no dispersion term, so can put a state that dispersion binds, as it does a large adsorbed molecule, far too high. The methods' agreement is therefore also counted without it."], "members": [{"member": "3", "note": "Its own record lists a doubt. It counts from a form of the surface 0.10 eV below the prepared one.", "r²SCAN+rVV10": -0.33, "rev-vdW-DF2": -0.23, "RPBE": -0.12}, {"member": "4", "note": "Its own record lists a doubt. It counts from a form of the surface 0.20 eV below the prepared one.", "r²SCAN+rVV10": 0.62, "rev-vdW-DF2": 0.65, "RPBE": 0.42}, {"member": "5", "note": "Its own record lists a doubt.", "r²SCAN+rVV10": 1.03, "rev-vdW-DF2": 1.02, "RPBE": 1.33}], "agreement": {"margin": 0.03, "all methods but RPBE": {"on_each_member's_sign": {"agree": 3, "disagree": 0}, "on_each_pair's_order": {"agree": 3, "disagree": 0}}, "all methods": {"on_each_member's_sign": {"agree": 3, "disagree": 0}, "on_each_pair's_order": {"agree": 3, "disagree": 0}}, "rev-vdW-DF2 against r²SCAN+rVV10": {"on_each_member's_sign": {"agree": 3, "disagree": 0}, "on_each_pair's_order": {"agree": 3, "disagree": 0}, "mean_difference": 0.04, "mean_absolute_difference_as_percent_of_the_mean_size": 7.1, "mean_absolute_difference_in_changes_between_members_as_percent_of_their_mean_size": 8.1}, "RPBE against r²SCAN+rVV10": {"on_each_member's_sign": {"agree": 3, "disagree": 0}, "on_each_pair's_order": {"agree": 3, "disagree": 0}, "mean_difference": 0.103, "mean_absolute_difference_as_percent_of_the_mean_size": 35.9, "mean_absolute_difference_in_changes_between_members_as_percent_of_their_mean_size": 36.8}}}, {"quantity": "the desorption energy of the lowest adsorbed product found, in eV", "methods_and_checks": ["Plane-wave PAW DFT on slabs in the DFT code, with no zero-point terms. A learned potential proposed the structures, r²SCAN+rVV10 converged them, and any other method is a single point on those. This sort of step hasn't been checked against measurements. In a related check of 14 measured bonds of H, O, Cl and I atoms to metals, r²SCAN+rVV10 overbound by a mean 12% (28% in the four with a halogen), where RPBE erred by 5%. RPBE has no dispersion term, so can put a state that dispersion binds, as it does a large adsorbed molecule, far too high. The methods' agreement is therefore also counted without it."], "members": [{"member": "3", "note": "Its own record lists a doubt.", "r²SCAN+rVV10": 4.28, "rev-vdW-DF2": 3.96, "RPBE": 2.18}, {"member": "4", "note": "Its own record lists a doubt.", "r²SCAN+rVV10": 4.15, "rev-vdW-DF2": 3.44, "RPBE": 1.83}, {"member": "5", "note": "Its own record lists a doubt.", "r²SCAN+rVV10": 3.72, "rev-vdW-DF2": 2.8, "RPBE": 0.83}], "agreement": {"margin": 0.03, "all methods but RPBE": {"on_each_member's_sign": {"agree": 3, "disagree": 0}, "on_each_pair's_order": {"agree": 3, "disagree": 0}}, "all methods": {"on_each_member's_sign": {"agree": 3, "disagree": 0}, "on_each_pair's_order": {"agree": 3, "disagree": 0}}, "rev-vdW-DF2 against r²SCAN+rVV10": {"on_each_member's_sign": {"agree": 3, "disagree": 0}, "on_each_pair's_order": {"agree": 3, "disagree": 0}, "mean_difference": -0.65, "mean_absolute_difference_as_percent_of_the_mean_size": 16.0, "mean_absolute_difference_in_changes_between_members_as_percent_of_their_mean_size": 107.1}, "RPBE against r²SCAN+rVV10": {"on_each_member's_sign": {"agree": 3, "disagree": 0}, "on_each_pair's_order": {"agree": 3, "disagree": 0}, "mean_difference": -2.44, "mean_absolute_difference_as_percent_of_the_mean_size": 60.2, "mean_absolute_difference_in_changes_between_members_as_percent_of_their_mean_size": 141.1}}}, {"quantity": "the reaction energy, to the product in the gas, in eV", "methods_and_checks": ["Plane-wave PAW DFT on slabs in the DFT code, with no zero-point terms. A learned potential proposed the structures, r²SCAN+rVV10 converged them, and any other method is a single point on those. This sort of step hasn't been checked against measurements. In a related check of 14 measured bonds of H, O, Cl and I atoms to metals, r²SCAN+rVV10 overbound by a mean 12% (28% in the four with a halogen), where RPBE erred by 5%. RPBE has no dispersion term, so can put a state that dispersion binds, as it does a large adsorbed molecule, far too high. The methods' agreement is therefore also counted without it."], "members": [{"member": "3", "note": "Its own record lists a doubt. It counts from a form of the surface 0.10 eV below the prepared one.", "r²SCAN+rVV10": 3.95, "rev-vdW-DF2": 3.73, "RPBE": 2.07}, {"member": "4", "note": "Its own record lists a doubt. It counts from a form of the surface 0.20 eV below the prepared one.", "r²SCAN+rVV10": 4.77, "rev-vdW-DF2": 4.09, "RPBE": 2.25}, {"member": "5", "note": "Its own record lists a doubt.", "r²SCAN+rVV10": 4.75, "rev-vdW-DF2": 3.82, "RPBE": 2.16}], "agreement": {"margin": 0.03, "all methods but RPBE": {"on_each_member's_sign": {"agree": 3, "disagree": 0}, "on_each_pair's_order": {"agree": 2, "disagree": 0, "too_close_to_tell": 1}}, "all methods": {"on_each_member's_sign": {"agree": 3, "disagree": 0}, "on_each_pair's_order": {"agree": 2, "disagree": 0, "too_close_to_tell": 1}}, "rev-vdW-DF2 against r²SCAN+rVV10": {"on_each_member's_sign": {"agree": 3, "disagree": 0}, "on_each_pair's_order": {"agree": 2, "disagree": 0, "too_close_to_tell": 1}, "mean_difference": -0.61, "mean_absolute_difference_as_percent_of_the_mean_size": 13.6, "mean_absolute_difference_in_changes_between_members_as_percent_of_their_mean_size": 86.6}, "RPBE against r²SCAN+rVV10": {"on_each_member's_sign": {"agree": 3, "disagree": 0}, "on_each_pair's_order": {"agree": 2, "disagree": 0, "too_close_to_tell": 1}, "mean_difference": -2.33, "mean_absolute_difference_as_percent_of_the_mean_size": 51.9, "mean_absolute_difference_in_changes_between_members_as_percent_of_their_mean_size": 86.6}}}]}